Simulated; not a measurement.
{"formula": "Er2Te5O13", "space_group": "P-1", "property": "refractive index and optical absorption", "method": {"name": "r²SCAN+rVV10 by independent particles, moved to HSE06's gap, without excitons, local fields, phonons or spin–orbit coupling", "program": "our DFT code", "known_error": "We have no test with 4f electrons held in the core, and in our tests on 54 other crystals with direct gaps over 1.2 eV, it missed the refractive index measured below the gap by 3% on average."}, "notes": ["Local fields would lower the index and the absorption most for light polarised perpendicular to its layers. In our tests on four layered semiconductors, that index less the one within the layers was 0.2 to 0.6 too high, so a large birefringence may be half the real one, and a small one many times too small or of the wrong sign. If p, d or f levels of Te form a band edge, spin–orbit coupling mixes them, which can brighten a weak or forbidden transition, though not one that parity forbids, and can shrink the spread between polarisations. The 4f electrons of Er are held in the core, so every transition from or to them is missing, and the real crystal can absorb light below these onsets.", "Coordinates of k are in the reciprocal axes of the conventional cell.", "The remaining notes are on the crystal's structure and ground state.", "Er is calculated as trivalent, with its 4f electrons held in the core, so their moment and levels are left out. Its PAW file is pslibrary's, regenerated with an added f projector that was set by agreement with VASP.", "The gap in r²SCAN+rVV10 is usually too narrow, but the 4f levels that are left out, above all Pr's and Tb's, can really lie inside a wide gap, and make the real one narrower still.", "The ground state's values with spin–orbit coupling are our DFT code's without it, plus the changes that VASP finds in r²SCAN, since our DFT code can't add it with our PAW files that hold 4f electrons in the core."], "values": {"refractive_index_at_long_wavelengths": 2.09, "electronic_permittivity": 4.35, "refractive_index_at_589_nm": 2.15, "refractive_index_at_589_nm_by_polarisation": {"at 41° from c": 2.12, "at 18° from b": 2.14, "at 38° from a": 2.18}, "birefringence_at_long_wavelengths": 0.06, "birefringence_at_589_nm": 0.069, "abbe_number": 25, "onset_of_direct_absorption_at_1_per_μm_eV": 4.29, "onset_above_band_gap_eV": 0.12, "onset_of_direct_absorption_at_10_per_μm_eV": 4.47, "direct_absorption_at_589_nm_per_μm": 0, "efficiency_of_an_ideal_solar_cell_0.5_μm_thick_by_direct_absorption_percent": 0.0}, "structure": {"cell": {"a": 6.874, "b": 8.55, "c": 10.442, "alpha": 88.67, "beta": 86.64, "gamma": 74.93}, "sites": [["Er", "2i", 0.0021, 0.2643, 0.2631], ["Er", "2i", 0.448, 0.4707, 0.32], ["Te", "2i", 0.1259, 0.3473, 0.6058], ["Te", "2i", 0.1571, 0.8056, 0.1357], ["Te", "2i", 0.2731, 0.3956, 0.9812], ["Te", "2i", 0.2916, 0.8805, 0.4705], ["Te", "2i", 0.4343, 0.9046, 0.8033], ["O", "2i", 0.0437, 0.3506, 0.0644], ["O", "2i", 0.059, 0.8197, 0.534], ["O", "2i", 0.0632, 0.0179, 0.1931], ["O", "2i", 0.0634, 0.268, 0.7804], ["O", "2i", 0.1242, 0.4907, 0.3948], ["O", "2i", 0.2355, 0.4973, 0.6843], ["O", "2i", 0.3115, 0.7345, 0.7904], ["O", "2i", 0.3335, 0.7397, 0.2692], ["O", "2i", 0.3309, 0.225, 0.2781], ["O", "2i", 0.3365, 0.5137, 0.1153], ["O", "2i", 0.3431, 0.9846, 0.624], ["O", "2i", 0.4664, 0.672, 0.4975], ["O", "2i", 0.4597, 0.1923, 0.0172]], "relaxed_in": "r²SCAN+rVV10", "starting_structure": "a measured one from the Crystallography Open Database"}, "ground_state": {"method": "r²SCAN+rVV10", "program": "our DFT code", "energy_above_hull_meV_per_atom": 5, "magnetic_order_without_4f_moments": "none"}, "notes_on_the_results": {"notes": ["Every transition is moved up by 0.78 eV, which makes the least direct gap 4.28 eV, as in HSE06. The band gap in HSE06 is 4.16 eV, and without phonons nothing is absorbed between the two.", "The transition across r²SCAN+rVV10's least direct gap, at a point near k = (0.48, 0.08, −0.06), is weak: its Kane energy 2|p|²/m is 0.46 eV, as a mean over polarisations. The first transition at that point whose mean Kane energy is 1 eV or more lies 0.93 eV higher.", "Some polarisation reaches 1 per μm at 4.28 eV, and at 4.46 eV all of them do, a spread of 0.19 eV. The first polarisation lies at 39° from c and the last at 27° from b, 86° apart.", "Up to 11 eV, the mean ε₂, smoothed by 0.1 eV, has a peak of 5.6 at 6.6 eV.", "The onsets share the error of HSE06's gap. In our tests on crystals other than halides to which it gave 4 to 6 eV, HSE06 missed 14 measured band gaps by 0.4 eV on average, nearly always too narrow, and 28 edges of absorption by as much, either way."]}, "run_times": {"this_property": ["Our DFT code, HSE06 single point with band energies (40 atoms, 12 k-points, bands at 9 k-points): 14 min on 16 vCPUs (AMD EPYC).", "Our DFT code, r²SCAN+rVV10 single point with independent-particle optics (40 atoms, 32 k-points, 16-point k-mesh for the optics, 324 bands, k·p interpolation between the k-points): 1.7 min on 16 vCPUs (AMD EPYC).", "Our DFT code, r²SCAN+rVV10 single point with independent-particle optics (40 atoms, 32 k-points, 1 k-point for the optics, 84 empty bands): 50 s on 16 vCPUs (AMD EPYC).", "Together these used 4.5 vCPU-hours."]}}